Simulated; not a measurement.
{"step": "(CH3)3CNH2* → (CH3)3CNH* + H*", "covered_by": "(Cp)*, 4 in the cell, or 2.3 a nm²", "abbreviations": {"Cp": "cyclopentadienyl, C5H5"}, "face": "Mo(110)", "about": "Part of a network of reactions for the thermal atomic layer deposition of Mo on itself. The slab was cut from the crystal at rev-vdW-DF2's lattice (a = 3.149 Å), and is 6.7 Å thick, with its lowest 50% of atoms held. In rev-vdW-DF2's tests of this slab with Cl, CO and an adatom, a finer k-mesh than the energies' moved an energy of adsorption by up to 0.03 eV (1.5%), a wider cell (where the site was the same) by 0.02 eV (0.8%), and more held layers by 0.02 eV (0.9%), where the percentages are of those energies' mean size. ", "method": "Plane-wave PAW DFT in our DFT code. rev-vdW-DF2 made the structures and vibrations, from starts that learned potentials proposed, and r²SCAN+rVV10, optB88-vdW and RPBE are single points on those structures. optB88-vdW is close kin to rev-vdW-DF2, so their agreement shows little. RPBE has no dispersion, so it binds large fragments too weakly, to the slab and to each other. A star marks what is adsorbed. Energies are electronic, with no zero-point energy unless they say so. PET-MAD ran with D3 dispersion. The slab is Mo100, with its lowest 50 atoms held, in a cell of 1.75 nm² by 25 Å, with a dipole correction. Its k-mesh is 2×2 shifted for structures and 3×3 for energies, which are extrapolated from a Gaussian smearing of 0.2 eV. Each energy had a search for lower electronic states. rev-vdW-DF2's also tested for a magnet, and the other methods have spin only where it found one. In a bond or a structure the slab's atoms are marked (s) and the layer's (l), and z is from the slab's highest atom under the layer alone. Atoms count as bonded within 1.22 times the sum of their covalent radii plus 0.1 Å, and hollows of different stacking aren't told apart. Wavenumbers are with the slab held still, so by the reduced mass the stretch of a bond to one of its atoms is too low, by up to about half where that atom is much the lighter. The layer is held still too, so the stretch of a heavy atom's bond to one of its light atoms can be several times too low. The layer's copies are spectators, and whatever the equation names is added to them. Every structure has that same count, which stay whole on the slab but are arranged anew, and its energy is taken against the layer alone, as its own search arranged it, which needn't be the lowest way. What is added can squeeze the spectators into the rest of a small cell, which can cost more than on a wide face at this coverage. Only a metal atom that is added, bare or in a complex, may bond to spectators, and not if one of its ligands is their like. Any other bond to one counts as another species, and so as another step. Whether such a layer would form, or last at a process's temperature, isn't tested here. Each reactant and product is at its lowest found, in a cell of its own with the whole layer.", "the_layer_alone_in_rev-vdW-DF2": {"copies_by_their_bonds": {"C to 1 Mo; C to 2 Mo (×4)": 4}}, "search": "The learned potential PET-MAD began 18 scans and 40 guesses with the bonds half made, tried tops in 64 further arrangements of the spectators, and refined the lowest. DFT tried 3 of its lowest paths, and a lower one may exist. Moves between sites, of the spectators too, are taken to be faster than the step.", "known_errors": ["Against 15 barriers of small molecules on Ru, Rh, Ir and NiAl, derived from measurements (three are those of functionals that match molecular beams, one of them RPBE), the mean absolute error was 0.41 eV (46% of the mean size) in rev-vdW-DF2, 0.50 (55%) in r²SCAN+rVV10, 0.35 (39%) in optB88-vdW and 0.16 (18%) in RPBE. On average rev-vdW-DF2 put the 7 from the gas 0.56 eV (77%) too low, the 5 splittings on the surface 0.29 eV (31%) too low and the 3 recombinations 0.28 eV (22%) too high. In rev-vdW-DF2, 29 differences between them of over 0.2 eV (0.87 on average) were 58% off, and 86% had the right sign. So rev-vdW-DF2 missed our pass mark (0.2 eV and 25%, with differences under 50% off and 85% right in sign). RPBE met it. Trends between faces are barely tested. No measured case had a halogen, a precursor or a large ligand, or was on Mo or a silicide.", "That check is of clean faces. Among spectators only two values were checked, water's binding among O on Ru and CO's barrier to burning among O on Rh (with 0.44 of a layer, against the measured 0.5), and the mean absolute error was 0.18 eV (20% of the mean size) in rev-vdW-DF2, 0.33 (37%) in r²SCAN+rVV10, 0.18 (21%) in optB88-vdW and 0.27 (30%) in RPBE. These are too few for a pass.", "A lower arrangement may exist. A fragment that is no step's reactant has seldom had such a start.", "Of 161 random states and tops on covered faces, a search twice as long from another seed found one lower by over 0.1 eV for 29 (18%), by 1.12 eV at most, and only a higher one for 25. It found one for 1 of the 2 that had none.", "In 14 random cases with no spin in the narrower cells, VASP's r²SCAN+rVV10 gave the saddles' heights over their two ends within 0.008 eV of this program's on average (1.0% of their mean size), and 0.04 eV at worst."], "outcome": "The top is a saddle that was converged on DFT's forces, with a negative curvature along its mode. DFT relaxations from its two sides gave the structures before and after it. Those could stop at 0.05 eV/Å, so either may be a shelf and no true minimum.", "top_above_the_reactants_eV": {"covered": {"rev-vdW-DF2": 0.72, "r²SCAN+rVV10": 0.77, "optB88-vdW": 0.78, "RPBE": 1.0, "range": "0.28 eV, 34% of their mean size (0.06 eV without RPBE)"}, "clean": {"rev-vdW-DF2": 0.67, "r²SCAN+rVV10": 0.68, "optB88-vdW": 0.75, "RPBE": 0.92}}, "top_above_the_free_molecule_eV": {"covered": {"rev-vdW-DF2": -0.33, "r²SCAN+rVV10": -0.41, "optB88-vdW": -0.38, "RPBE": 1.4, "range": "1.81 eV, 287% of their mean size (0.08 eV without RPBE)", "signs": "differ, but only by RPBE's"}, "clean": {"rev-vdW-DF2": -0.67, "r²SCAN+rVV10": -0.81, "optB88-vdW": -0.65, "RPBE": 0.56}}, "rise_of_the_top_from_the_clean_face_eV": {"rev-vdW-DF2": 0.34, "r²SCAN+rVV10": 0.4, "optB88-vdW": 0.27, "RPBE": 0.85, "range": "0.58 eV, 125% of their mean size (0.13 eV without RPBE)", "signs": "agree"}, "rates": {"about": "By transition-state theory, at kT/h over the highest in free energy of the top and the two sides, with no tunnelling, diffusion or count of equivalent paths. Where two fragments meet, a constant is per site, and is to be multiplied by both coverages. The adsorbate's atoms vibrate harmonically on a rigid slab, with imaginary modes and those under 50 cm⁻¹ raised to that, which understates the entropy of what is loosely bound. They leave out the layer's own vibrations and the entropy of its arrangements. The products apart have no energy here, so no rise to them is counted.", "°C": [200, 300, 400], "forward": {"rev-vdW-DF2_zero_point_change_to_the_top_eV": -0.2, "rev-vdW-DF2_prefactor_over_the_top_at_300_°C_per_s": "5.2e+12", "log10_rate_constant_per_s": {"rev-vdW-DF2": [7.2, 8.2, 8.9], "r²SCAN+rVV10": [6.6, 7.7, 8.5], "optB88-vdW": [6.5, 7.7, 8.5], "RPBE": [4.1, 5.7, 6.8], "range": [3.1, 2.5, 2.1], "range_without_RPBE": [0.7, 0.5, 0.4]}}, "from_the_gas": {"about": "Of an ideal gas that is trapped at every collision, and then either leaves or takes this step, on 15 sites a nm². It assumes a free way to where the path begins, which may be a ready hole in the layer, so the real chance may be orders of magnitude lower.", "collisions_per_site_and_s_at_10_Pa": [9400.0, 8600.0, 7900.0], "log10_chance_per_collision_if_the_way_in_is_free": {"rev-vdW-DF2": [-0.3, -0.8, -1.2], "r²SCAN+rVV10": [-0.1, -0.3, -0.7], "optB88-vdW": [-0.1, -0.4, -0.9], "RPBE": [-18.5, -16.0, -14.2], "range": [18.4, 15.7, 13.5], "range_without_RPBE": [0.2, 0.5, 0.5]}}}, "in_rev-vdW-DF2": {"apart": {"(CH3)3CNH2*": "N to 1 Mo", "H*": "H to 3 Mo"}, "along_the_path": {"before": {"eV_against_the_top_on_the_structures_mesh": -0.47, "parting_N14–H16_Å": 1.04, "bonded": "N to 1 Mo"}, "top": {"eV_against_the_top_on_the_structures_mesh": 0.0, "parting_N14–H16_Å": 1.34, "bonded": "N to 2 Mo; H to 1 Mo"}, "after": {"eV_against_the_top_on_the_structures_mesh": -1.45, "parting_N14–H16_Å": 2.79, "bonded": "N to 2 Mo; H to 3 Mo"}}, "at_the_top": {"bonds_to_the_slab_Å": {"N14–Mo(s)": [2.27, 2.45], "H16–Mo(s)": [1.93]}, "own_bonds_Å": {"C1–C5": 1.53, "C5–C6": 1.53, "C5–C10": 1.52, "C5–N14": 1.51, "N14–H16": 1.34}, "bader_charge_e": -0.37, "bader_charges_e": {"C1": 0.01, "C5": 0.32, "C6": 0.02, "C10": -0.01, "N14": -1.02}, "work_function_eV": {"the_layer_alone": 3.47, "with_it": 3.35}, "wavenumbers_cm-1": "1295i 70 76 84 152 160 206 236 278 303 350 364 435 446 502 565 739 844 900 914 935 965 1015 1026 1162 1178 1208 1312 1335 1341 1367 1403 1420 1426 1435 1446 1454 1506 2803 2918 2932 2942 2985 2990 2995 2999 3013 3222", "to_the_nearest_spectators_Å": ["H15–H(l) 2.02", "H7–H(l) 2.28", "H13–H(l) 2.32"], "structure_Å": "C1 0.00 0.00 3.69; H2 0.00 -0.51 4.66; H3 0.61 -0.58 2.97; H4 0.47 0.99 3.82; C5 -1.43 0.15 3.16; C6 -2.27 1.00 4.12; H7 -3.29 1.14 3.73; H8 -1.82 1.99 4.26; H9 -2.34 0.51 5.11; C10 -2.07 -1.22 2.98; H11 -3.10 -1.14 2.58; H12 -2.10 -1.77 3.93; H13 -1.46 -1.82 2.26; N14 -1.36 0.87 1.83; H15 -0.91 1.77 2.07; H16 -2.47 1.55 1.52; Mo(s) -2.86 0.55 -0.08; Mo(s) -0.16 0.40 -0.04; H(l) 0.39 3.25 2.50; H(l) -5.26 0.42 2.84; H(l) -0.49 -3.87 2.72"}}, "notes": ["Some of the clean face's values are from a cell of another width.", "In RPBE the reactant lies above the free molecule at this structure, so barriers and rates from that state mean little there."], "doubts": ["The barrier to getting through the layer from the gas has no estimate here, and may be what limits this step."], "run_times": ["a search for a fragment's layers with the learned potential PET-MAD (190 atoms): 2,971 s on 16 vCPUs (AMD EPYC).", "anneals by molecular dynamics, and relaxations with a learned potential, and not DFT (140 atoms): 164 s on one shared H100.", "relaxations with a learned potential, and not DFT (140 atoms): 1 s on one shared H100.", "rev-vdW-DF2 relaxation of a slab in our DFT code, 4 runs (140 atoms): 162 to 389 s each on 16 vCPUs (AMD EPYC).", "rev-vdW-DF2 single point on a slab in our DFT code, with a search for lower electronic states, 3 runs (140 to 156 atoms): 88 to 644 s each on 16 vCPUs (AMD EPYC).", "a search for a fragment's poses with the learned potential PET-MAD (116 atoms): 726 s on 16 vCPUs (AMD EPYC).", "a search for a step's saddles with the learned potential PET-MAD, 2 runs (116 to 156 atoms): 886 to 1,632 s each on 16 vCPUs (Intel Xeon).", "a search for a fragment's poses among spectators with the learned potential PET-MAD (156 atoms): 592 s on 16 vCPUs (Intel Xeon).", "rev-vdW-DF2 search for a saddle and its ends in our DFT code, with the learned potential PET-MAD choosing the steps (156 atoms): 4,548 s on 16 vCPUs (Intel Xeon).", "r²SCAN+rVV10 single point on a slab in our DFT code, with a search for lower electronic states, 2 runs (140 to 156 atoms): 330 to 447 s each on 16 vCPUs (AMD EPYC, Intel Xeon).", "optB88-vdW single point on a slab in our DFT code, with a search for lower electronic states, 2 runs (140 to 156 atoms): 108 to 165 s each on 16 vCPUs (AMD EPYC, Intel Xeon).", "RPBE single point on a slab in our DFT code, with a search for lower electronic states, 2 runs (140 to 156 atoms): 78 to 135 s each on 16 vCPUs (AMD EPYC, Intel Xeon).", "rev-vdW-DF2 force constants of an adsorbate by finite differences in our DFT code, 3 runs (156 atoms): 1,665 to 2,755 s each on 16 vCPUs (Intel Xeon)."]}